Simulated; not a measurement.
{"formula": "Rh2AgB", "space_group": "R-3m", "property": "electric field gradients and quadrupole couplings", "method": {"name": "r²SCAN", "program": "dft", "known_error": "In our tests on 74 crystals, 83 quadrupole couplings of various elements lay typically 10% from the measured ones, and within 25% four times in five, though small ones can be far off."}, "notes": ["The gradients are for atoms at rest. Vzz is the tensor's principal value of largest size. A coupling is the size of eQVzz/h, for the isotope's tabulated quadrupole moment Q (Stone, IAEA, INDC(NDS)-0833, 2021)."], "caution": "Some of these results are doubtful; see the notes after them.", "values": {"sites": {"Rh": {"Vzz_1e21_V_per_m2": -0.37, "asymmetry": 0.0}, "Ag": {"Vzz_1e21_V_per_m2": -1.25, "asymmetry": 0.0}, "B": {"Vzz_1e21_V_per_m2": -0.38, "asymmetry": 0.0, "Vzz_axis": "along c", "isotope": "11B", "quadrupole_coupling_size_MHz": 0.377, "highest_NQR_line_MHz": 0.189}}}, "structure": {"cell": {"a": 2.851, "c": 22.196}, "sites": [["Rh", "6c", 0, 0, 0.2261], ["Ag", "3a", 0, 0, 0], ["B", "3b", 0, 0, 0.5]], "relaxed_in": "r²SCAN", "starting_structure": "a calculated one from the Alexandria database"}, "ground_state": {"method": "r²SCAN", "program": "dft", "energy_above_hull_meV_per_atom": 87, "magnetic_order": "none"}, "notes_on_the_results": {"notes": ["By Löwdin's projections, B's p orbital along the axis of Vzz holds 0.86 electrons, and the two across it 0.75 each on average. These counts move charge from anions to cations, so they compare only between sites with like neighbours, and to about 0.03 electron. In our tests an imbalance of under 0.2 electron followed the gradient poorly.", "At Rh and Ag, a coarser mesh of k-points may change the gradient by up to a quarter, or by 0.04 × 10²¹ V/m² where it is small."]}, "run_times": {"this_property": ["r²SCAN single point with electric field gradients (4 atoms, 21,168 k-points): 11 s on 16 vCPUs (AMD EPYC).", "r²SCAN single point with electric field gradients (4 atoms, 8,464 k-points): 36 s on 4 vCPUs (Intel Xeon).", "r²SCAN single point (4 atoms, 4,563 k-points): 26 s on 4 vCPUs (Intel Xeon).", "Together these used 7.1 vCPU-minutes."]}}